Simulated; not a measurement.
{"formula": "Gd3BiRu4O14", "space_group": "R-3m", "property": "electric field gradients and quadrupole couplings", "method": {"name": "r²SCAN", "program": "dft", "known_error": "In our tests on 74 crystals, none a known magnet or with a U, 83 quadrupole couplings lay typically 10% from the measured ones, but small ones can be far off, and in four salts with nearly degenerate d orbitals Fe's Mössbauer splittings were mostly 1.6 to 3 times too large."}, "notes": ["The gradients are for atoms at rest. Vzz is the tensor's principal value of largest size. A coupling is the size of eQVzz/h, for the isotope's tabulated quadrupole moment Q (Stone, IAEA, INDC(NDS)-0833, 2021, and for Bi arXiv:2503.19488). A site's number counts its element's sites in the structure's order. The gradients are calculated with harder PAW data than usual, which can change the gradients at elements other than Bi by about a tenth.", "Spin–orbit coupling is left out, which can move the gradients at and beside Gd and Bi. In our tests it moved some heavy elements' by next to nothing, and Bi's in Bi₂Se₃ by over half.", "The gradient at Gd is less sure than the known error says: in our tests on three metals, Gd's was 0.4 to 1.6 times the measured one.", "The remaining notes are on the crystal's structure and ground state.", "The magnetic orders were compared without spin–orbit coupling, which is strong on Ru, and can change which is lowest.", "r²SCAN can choose the wrong magnetic order, or give one to a crystal that really has none."], "caution": "The crystal's structure or ground state is in some doubt; see the notes after the results.", "structure": {"cell": {"a": 7.27, "c": 17.707}, "sites": [["Gd", "9d", 0.5, 0, 0.5], ["Bi", "3a", 0, 0, 0], ["Ru", "3b", 0, 0, 0.5], ["Ru", "9e", 0.5, 0, 0], ["O", "6c", 0, 0, 0.1275], ["O", "18h", 0.1371, 0.8629, 0.6944], ["O", "18h", 0.1391, 0.8609, 0.4447]], "relaxed_in": "r²SCAN", "starting_structure": "a calculated one from the Alexandria database"}, "values": {"sites": {"Gd": {"Vzz_1e21_V_per_m2": -24.9, "asymmetry": 0.09, "isotope": "155Gd", "quadrupole_coupling_size_MHz": 766, "highest_NQR_line_MHz": 383}, "Bi": {"Vzz_1e21_V_per_m2": -11.3, "asymmetry": 0.63, "Vzz_axis": "along c (towards a neighbouring O)", "isotope": "209Bi", "quadrupole_coupling_size_MHz": 116, "highest_NQR_line_MHz": 18.6}, "Ru1": {"Vzz_1e21_V_per_m2": -15.5, "asymmetry": 0.09, "isotope": "101Ru", "quadrupole_coupling_size_MHz": 173, "highest_NQR_line_MHz": 51.8}, "Ru2": {"Vzz_1e21_V_per_m2": -15.1, "asymmetry": 0.06, "isotope": "101Ru", "quadrupole_coupling_size_MHz": 168, "highest_NQR_line_MHz": 50.5}, "O1": {"Vzz_1e21_V_per_m2": 3.05, "asymmetry": 0.06, "isotope": "17O", "quadrupole_coupling_size_MHz": 1.89, "highest_NQR_line_MHz": 0.565}, "O2": {"Vzz_1e21_V_per_m2": 5.44, "asymmetry": 0.51, "isotope": "17O", "quadrupole_coupling_size_MHz": 3.37, "highest_NQR_line_MHz": 0.967}, "O3": {"Vzz_1e21_V_per_m2": 5.98, "asymmetry": 0.53, "isotope": "17O", "quadrupole_coupling_size_MHz": 3.7, "highest_NQR_line_MHz": 1.06}}}, "ground_state": {"method": "r²SCAN", "program": "dft", "energy_above_hull_meV_per_atom": 3, "magnetic_order": "antiferromagnetic"}, "notes_on_the_results": {"notes": ["By Löwdin's projections, Bi's p orbital along the axis of Vzz holds 0.51 electrons, and the two across it 0.53 each on average. These counts move charge from anions to cations, so they compare only between sites with like neighbours, and to about 0.03 electron. In our tests an imbalance of under 0.2 electron followed the gradient poorly.", "The gradients are those of the magnetic state, whose order, uneven filling of the orbitals or slight distortion can give a site a gradient or an asymmetry that the structure's symmetry forbids. Where it makes a site's atoms differ, the largest is given. Vzz runs from −5.05 to +5.44 at O2 and from +5.79 to +5.98 at O3. An NQR line leaves out the hyperfine field of that order, which would split it.", "The remaining notes are on the crystal's structure and ground state.", "In its magnetic order, a distortion shifts atoms by up to 0.09 Å, which is averaged out in the structure that is given.", "The ground state's band edges weren't searched for again with spin–orbit coupling, so its gap with that may be too wide.", "Without a U, the gap in r²SCAN of a compound with moments on an open d shell can be several times too narrow."]}, "run_times": {"this_property": ["r²SCAN single point with electric field gradients (44 atoms, 216 k-points, spin-polarised, 800 eV cutoff): 21 min on 32 vCPUs (Intel Xeon).", "r²SCAN single point (44 atoms, 216 k-points, spin-polarised): 20 min on 16 vCPUs (Intel Xeon).", "Together these used 17 vCPU-hours."]}}